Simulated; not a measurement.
{"formula": "NbPd4Pt4", "space_group": "I4/mmm", "property": "orbital make-up of the electronic states", "method": {"name": "r²SCAN, with Löwdin's projections of the states", "program": "our DFT code", "known_error": "In our tests on 61 crystals, our DFT code and VASP agreed within 0.05 eV on a centre and 1 point on a share nine times in ten, but another choice of orbitals often changes a share by 10 to 60% of itself, and typically moves a centre by 0.1 eV, or by 0.3 for an early metal's d and 0.7 for a metal's p."}, "notes": ["Our DFT code projects the states on free atoms' orbitals, made orthogonal by Löwdin's method, and our own script averages over energy, so counts and shares are approximate.", "A shell's centre is the mean energy of the middle 80% of its filled states, over all its element's atoms, and its marks are the means around their 10% and 90% points. Its count includes its share of the bonds, so a formally empty shell has one too.", "Energies are from the Fermi level, and states are counted down to −12 eV, or −17 for Nb 4d. A shell may have gaps between its marks, so its centre is a mean and needn't be a level. Weight in a distant band can pull a mark far out, and the centre too.", "Densities of states are of both spins, and are converged to about 5%, except beside narrow peaks and in dips. Those at the Fermi level are averaged over about 0.1 eV, so beside a steep edge they take in its tail.", "The rest of the states lies in shells that aren't named, such as most elements' outer s, or in no orbital, as between the atoms. Most metals' empty p shells aren't projected on, so their neighbours' counts and shares take in part of that weight.", "These states are calculated without spin–orbit coupling, which would split Pt 5d."], "values": {"filled_shells": {"Nb 4d": {"electrons_per_atom": 3.9, "centre_eV": -3.68, "lower_mark_eV": -6.1, "upper_mark_eV": -1.1}, "Pd 4d": {"electrons_per_atom": 9.2, "centre_eV": -2.9, "lower_mark_eV": -5.2, "upper_mark_eV": -0.8}, "Pt 5d": {"electrons_per_atom": 8.9, "centre_eV": -3.37, "lower_mark_eV": -5.6, "upper_mark_eV": -0.8}}, "states_at_the_fermi_level_per_eV_per_atom": 0.95, "mean_states_per_eV_per_atom_in_ranges_from_the_fermi_level": {"−1.5 to 0 eV": 1.21, "−0.3 to 0 eV": 1.15, "0 to 0.3 eV": 0.62, "0 to 1.5 eV": 0.58}, "shares_at_the_fermi_level_percent": {"Pt 5d": 45, "Pd 4d": 43, "Nb 4d": 4, "the rest": 8}, "states_at_the_fermi_level_per_eV_per_atom_of_its_element": {"Nb 4d": 0.32, "Pd 4d": 0.92, "Pt 5d": 0.96}}, "structure": {"cell": {"a": 8.329, "c": 3.961}, "sites": [["Nb", "2a", 0, 0, 0], ["Pd", "8i", 0.3304, 0, 0], ["Pt", "8h", 0.3365, 0.3365, 0]], "relaxed_in": "r²SCAN", "starting_structure": "a calculated one from the Alexandria database"}, "ground_state": {"method": "r²SCAN", "program": "our DFT code", "energy_above_hull_meV_per_atom": 0, "magnetic_order": "none"}, "notes_on_the_results": {"notes": ["Within 1.5 eV of the Fermi level the density of states, per eV and atom and averaged over about 0.1 eV, is highest (1.64) at the lower end of that range. Within 1.5 eV of the Fermi level it is lowest (0.37) at +0.50 eV."]}, "run_times": {"this_property": ["Our DFT code, r²SCAN single point with density of states (9 atoms, 10×10×10 k-mesh, 18×18×18 k-mesh for the density of states): 34 s on 16 vCPUs (AMD EPYC)."]}}